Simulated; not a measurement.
{"formula": "Ag5Bi2F12", "space_group": "C2/m", "property": "infrared spectrum", "method": {"name": "r²SCAN, from the harmonic vibrations at Γ and the Born charges, with those charges from Berry phases, and with the electronic permittivity in HSE06", "program": "dft", "known_error": "In our tests of r²SCAN on 200 measured infrared and Raman lines of 41 crystals, half of the frequencies were within 1.6% and nine in ten within 7%, soft ones worst, but no intensity was compared with a measurement; none of those tests was on a magnet."}, "notes": ["In our tests HSE06's electronic permittivity was 5% below the measured one in MnO, and 7 to 25% below PBEsol+U's in four oxides.", "By symmetry, the optical modes are 15Ag + 12Bg, seen in Raman spectra alone; and 11Au + 16Bu, seen in infrared spectra alone.", "Only a few kinds of bond are examined in naming a mode's motion, so it may also stretch others.", "The lines are at their harmonic, transverse frequencies, and a negative one is imaginary. Stability away from Γ wasn't calculated. Intensities are areas, averaged over directions and for a mole of the formula as it's written. A relative one has the largest as 100, and is null where symmetry forbids the line. Brackets give the direction of the field that is absorbed. Only the main shares of the kinetic energy are given.", "The values leave out spin–orbit coupling.", "The remaining notes are on the crystal's structure and ground state.", "r²SCAN can choose the wrong magnetic order, or give one to a crystal that really has none."], "caution": "Some of these results are doubtful; see the notes after them.", "structure": {"cell": {"a": 7.981, "b": 7.58, "c": 9.079, "beta": 95.97}, "sites": [["Ag", "2a", 0, 0, 0], ["Ag", "4i", 0.3126, 0, 0.1668], ["Ag", "4i", 0.3135, 0, 0.8475], ["Bi", "4h", 0, 0.2416, 0.5], ["F", "4i", -0.0847, 0, 0.3635], ["F", "4i", 0.4566, 0, 0.6419], ["F", "8j", 0.1052, 0.2209, -0.1067], ["F", "8j", 0.2692, 0.3125, 0.6388]], "relaxed_in": "r²SCAN", "starting_structure": "a calculated one from the Alexandria database"}, "values": {"infrared_active_lines": 27, "strongest_line_cm-1": null, "as_calculated_for_the_unstable_structure": {"strongest_line_cm-1": 283, "its_intensity_km_per_mol": 726, "total_intensity_km_per_mol": 5494, "highest_polar_longitudinal_frequency_cm-1": 432, "lines": [{"frequency_cm-1": -25, "symmetry": "Bg", "relative_intensity": null, "raman_active": true, "kinetic_energy": "Ag 87%"}, {"frequency_cm-1": 15, "symmetry": "Au (∥ b)", "relative_intensity": 2, "raman_active": false, "kinetic_energy": "Ag 64%, Bi 18%, F 18%"}, {"frequency_cm-1": 21, "symmetry": "Bu (⊥ b)", "relative_intensity": 48, "raman_active": false, "kinetic_energy": "Bi 44%, Ag 38%, F 18%"}, {"frequency_cm-1": 40, "symmetry": "Bu (⊥ b)", "relative_intensity": 51, "raman_active": false, "kinetic_energy": "Ag 46%, F 36%, Bi 18%"}, {"frequency_cm-1": 54, "symmetry": "Bg", "relative_intensity": null, "raman_active": true, "kinetic_energy": "Bi 92%"}, {"frequency_cm-1": 55, "symmetry": "Ag", "relative_intensity": null, "raman_active": true, "kinetic_energy": "Ag 98%"}, {"frequency_cm-1": 67, "symmetry": "Au (∥ b)", "relative_intensity": 2, "raman_active": false, "kinetic_energy": "Ag 64%, Bi 21%, F 15%"}, {"frequency_cm-1": 74, "symmetry": "Bu (⊥ b)", "relative_intensity": 28, "raman_active": false, "kinetic_energy": "F 49%, Ag 40%"}, {"frequency_cm-1": 78, "symmetry": "Ag", "relative_intensity": null, "raman_active": true, "kinetic_energy": "Ag 89%"}, {"frequency_cm-1": 83, "symmetry": "Au (∥ b)", "relative_intensity": 0, "raman_active": false, "kinetic_energy": "F 86%"}, {"frequency_cm-1": 84, "symmetry": "Bu (⊥ b)", "relative_intensity": 29, "raman_active": false, "kinetic_energy": "Ag 78%, F 20%"}, {"frequency_cm-1": 86, "symmetry": "Ag", "relative_intensity": null, "raman_active": true, "kinetic_energy": "Ag 80%, F 20%"}, {"frequency_cm-1": 99, "symmetry": "Bg", "relative_intensity": null, "raman_active": true, "kinetic_energy": "Ag 71%, F 19%"}, {"frequency_cm-1": 101, "symmetry": "Bu (⊥ b)", "relative_intensity": 18, "raman_active": false, "kinetic_energy": "F 52%, Ag 38%"}, {"frequency_cm-1": 103, "symmetry": "Bu (⊥ b)", "relative_intensity": 48, "raman_active": false, "kinetic_energy": "Ag 60%, F 40%"}, {"frequency_cm-1": 107, "symmetry": "Bg", "relative_intensity": null, "raman_active": true, "kinetic_energy": "F 74%, Bi 20%"}, {"frequency_cm-1": 112, "symmetry": "Ag", "relative_intensity": null, "raman_active": true, "kinetic_energy": "F 50%, Ag 44%"}, {"frequency_cm-1": 113, "symmetry": "Bg", "relative_intensity": null, "raman_active": true, "kinetic_energy": "F 91%", "motion": "stretches Bi–F"}, {"frequency_cm-1": 122, "symmetry": "Ag", "relative_intensity": null, "raman_active": true, "kinetic_energy": "F 53%, Ag 45%"}, {"frequency_cm-1": 129, "symmetry": "Au (∥ b)", "relative_intensity": 0, "raman_active": false, "kinetic_energy": "Ag 70%, F 30%"}, {"frequency_cm-1": 131, "symmetry": "Bu (⊥ b)", "relative_intensity": 20, "raman_active": false, "kinetic_energy": "Ag 58%, F 37%"}, {"frequency_cm-1": 135, "symmetry": "Bg", "relative_intensity": null, "raman_active": true, "kinetic_energy": "F 53%, Bi 39%", "motion": "stretches Ag–F"}, {"frequency_cm-1": 138, "symmetry": "Au (∥ b)", "relative_intensity": 73, "raman_active": false, "kinetic_energy": "F 75%, Bi 16%"}, {"frequency_cm-1": 146, "symmetry": "Bu (⊥ b)", "relative_intensity": 2, "raman_active": false, "kinetic_energy": "Ag 58%, F 31%"}, {"frequency_cm-1": 156, "symmetry": "Bg", "relative_intensity": null, "raman_active": true, "kinetic_energy": "F 54%, Bi 29%, Ag 16%"}, {"frequency_cm-1": 158, "symmetry": "Ag", "relative_intensity": null, "raman_active": true, "kinetic_energy": "F 59%, Bi 34%"}, {"frequency_cm-1": 163, "symmetry": "Bu (⊥ b)", "relative_intensity": 3, "raman_active": false, "kinetic_energy": "F 58%, Ag 35%"}, {"frequency_cm-1": 164, "symmetry": "Au (∥ b)", "relative_intensity": 74, "raman_active": false, "kinetic_energy": "F 88%", "motion": "stretches Bi–F"}, {"frequency_cm-1": 165, "symmetry": "Ag", "relative_intensity": null, "raman_active": true, "kinetic_energy": "Bi 47%, F 44%"}, {"frequency_cm-1": 169, "symmetry": "Bg", "relative_intensity": null, "raman_active": true, "kinetic_energy": "F 96%"}, {"frequency_cm-1": 178, "symmetry": "Ag", "relative_intensity": null, "raman_active": true, "kinetic_energy": "F 93%"}, {"frequency_cm-1": 184, "symmetry": "Bu (⊥ b)", "relative_intensity": 74, "raman_active": false, "kinetic_energy": "F 80%", "motion": "stretches Ag–F"}, {"frequency_cm-1": 200, "symmetry": "Bu (⊥ b)", "relative_intensity": 22, "raman_active": false, "kinetic_energy": "F 91%"}, {"frequency_cm-1": 212, "symmetry": "Ag", "relative_intensity": null, "raman_active": true, "kinetic_energy": "F 95%", "motion": "stretches Ag–F"}, {"frequency_cm-1": 217, "symmetry": "Au (∥ b)", "relative_intensity": 8, "raman_active": false, "kinetic_energy": "F 97%", "motion": "stretches Bi–F"}, {"frequency_cm-1": 219, "symmetry": "Bg", "relative_intensity": null, "raman_active": true, "kinetic_energy": "F 99%", "motion": "stretches Ag–F"}, {"frequency_cm-1": 221, "symmetry": "Bu (⊥ b)", "relative_intensity": 2, "raman_active": false, "kinetic_energy": "F 86%", "motion": "stretches Ag–F"}, {"frequency_cm-1": 224, "symmetry": "Bg", "relative_intensity": null, "raman_active": true, "kinetic_energy": "F 99%", "motion": "stretches Bi–F"}, {"frequency_cm-1": 232, "symmetry": "Ag", "relative_intensity": null, "raman_active": true, "kinetic_energy": "F 89%", "motion": "stretches Ag–F"}, {"frequency_cm-1": 234, "symmetry": "Au (∥ b)", "relative_intensity": 1, "raman_active": false, "kinetic_energy": "F 90%", "motion": "stretches Ag–F"}, {"frequency_cm-1": 265, "symmetry": "Au (∥ b)", "relative_intensity": 29, "raman_active": false, "kinetic_energy": "F 99%", "motion": "stretches Bi–F"}, {"frequency_cm-1": 267, "symmetry": "Ag", "relative_intensity": null, "raman_active": true, "kinetic_energy": "F 99%", "motion": "stretches Bi–F"}, {"frequency_cm-1": 282, "symmetry": "Bg", "relative_intensity": null, "raman_active": true, "kinetic_energy": "F 97%", "motion": "stretches Ag–F"}, {"frequency_cm-1": 283, "symmetry": "Bu (⊥ b)", "relative_intensity": 100, "raman_active": false, "kinetic_energy": "F 94%", "motion": "stretches Ag–F"}, {"frequency_cm-1": 296, "symmetry": "Ag", "relative_intensity": null, "raman_active": true, "kinetic_energy": "F 99%", "motion": "stretches Ag–F"}, {"frequency_cm-1": 302, "symmetry": "Ag", "relative_intensity": null, "raman_active": true, "kinetic_energy": "F 93%", "motion": "stretches Ag–F"}, {"frequency_cm-1": 302, "symmetry": "Bu (⊥ b)", "relative_intensity": 3, "raman_active": false, "kinetic_energy": "F 95%", "motion": "stretches Ag–F"}, {"frequency_cm-1": 332, "symmetry": "Bg", "relative_intensity": null, "raman_active": true, "kinetic_energy": "F 100%", "motion": "stretches Bi–F"}, {"frequency_cm-1": 332, "symmetry": "Bu (⊥ b)", "relative_intensity": 54, "raman_active": false, "kinetic_energy": "F 93%", "motion": "stretches Ag–F and Bi–F"}, {"frequency_cm-1": 355, "symmetry": "Ag", "relative_intensity": null, "raman_active": true, "kinetic_energy": "F 99%", "motion": "stretches Ag–F"}, {"frequency_cm-1": 367, "symmetry": "Bu (⊥ b)", "relative_intensity": 5, "raman_active": false, "kinetic_energy": "F 83%, Ag 16%", "motion": "stretches Ag–F"}, {"frequency_cm-1": 378, "symmetry": "Au (∥ b)", "relative_intensity": 48, "raman_active": false, "kinetic_energy": "F 84%, Ag 16%", "motion": "stretches Ag–F"}, {"frequency_cm-1": 407, "symmetry": "Ag", "relative_intensity": null, "raman_active": true, "kinetic_energy": "F 97%", "motion": "stretches Ag–F and Bi–F"}, {"frequency_cm-1": 423, "symmetry": "Au (∥ b)", "relative_intensity": 13, "raman_active": false, "kinetic_energy": "F 99%", "motion": "stretches Bi–F"}]}}, "ground_state": {"method": "r²SCAN", "program": "dft", "energy_above_hull_meV_per_atom": 78, "magnetic_order": "ferromagnetic", "kind_of_order_is_decided_in_this_method": false}, "notes_on_the_results": {"notes": ["Those differ slightly, which adds to the error of any difference between the runs, and can by itself fail a check.", "No line or strength counts as a value, since the structure is unstable.", "The Born charges, as means over directions and each element's atoms, are 1.39 for Ag, 4.83 for Bi and −1.38 for F. A line's dipole needn't follow from the mean Born charges, since their principal values run from 0.10 to 3.38 for Ag and from −2.59 to −0.60 for F.", "An imaginary frequency means that in r²SCAN the crystal would distort along that vibration. Moving the atoms along the vibration at 25i cm⁻¹ would lower the space group to P-1.", "The polar mode at 21 cm⁻¹ is so soft that a small error in the forces would move it far.", "The remaining notes are on the crystal's structure and ground state.", "The crystal's relaxation moved far from the starting structure.", "The magnetic order is undecided, since the lowest states are too close to rank with confidence.", "The gap depends on the order: in r²SCAN and on the same k-points, another state, with opposed spins and no net moment, has a gap that is 0.06 eV wider.", "Without a U, the gap in r²SCAN of a compound with moments on an open d shell can be several times too narrow."]}, "run_times": {"this_property": ["r²SCAN finite-difference Γ-point phonons with their ground state (19 atoms, 147 k-points, spin-polarised): 33 min on 16 vCPUs (Intel Xeon).", "r²SCAN single point with Berry-phase polarisation, 35 runs (19 atoms, 196 k-points, spin-polarised): 25 to 93 s each on 16 vCPUs (Intel Xeon), summing to 39 min.", "HSE06 single point (19 atoms, 30 k-points, spin-polarised): 40 s on 16 vCPUs (Intel Xeon).", "HSE06 DFPT permittivity and Born charges with their ground state (19 atoms, 30 k-points, further k-points of its own for the field's response, spin-polarised): 20 min on 32 vCPUs (Intel Xeon).", "r²SCAN finite-difference Γ-point phonons with their ground state (19 atoms, 605 k-points, spin-polarised): 51 min on 16 vCPUs (AMD EPYC).", "Together these used 44 vCPU-hours."]}}